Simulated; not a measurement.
{"formula": "Y6ZnAl", "space_group": "I4/mmm", "property": "relaxed structure and formation energy", "method": {"name": "r²SCAN", "program": "dft", "known_error": "On alloys and other crystals with few anions or none in our tests, it missed measured formation enthalpies by 0.05 eV per atom and volumes by 1.5% on average. Its competing phases and elements may have used any of our builds. Put on one zero, their energies agreed within 0.13 meV per atom in nine of ten, but about one magnetic run in fifty ended in another state."}, "notes": ["A learned potential took the relaxation's first steps, and DFT finished it. No distortion of lower symmetry was looked for, except any that an order of spins or orbitals brings, so the crystal may be unstable against one.", "The hull is built from a list of measured and predicted phases of these elements, in the same method. Most of those were relaxed by a learned potential and then loosely by DFT, which in a few left the potential's cell as it was.", "In our tests the cohesive energies of 22 transition metals missed by 0.4 eV per atom on average, and a compound carries its elements' errors in proportion.", "The states at the Fermi level are averaged over about 0.1 eV.", "A label such as Y1 counts that element's sites, in the structure's order.", "The formation energy is relative to hcp Y (ferromagnetic in r²SCAN, unlike the real metal; the moments lower that metal by about 40 meV per Y atom), hcp Zn and fcc Al.", "Our list of phases has no other structure of this formula, so none was compared.", "r²SCAN can give a metal moments that are too large, or that the real one lacks, and can choose the wrong order."], "caution": "Some of these results are doubtful; see the notes after them.", "structure": {"cell": {"a": 5.118, "c": 17.461}, "sites": [["Y", "4e", 0, 0, 0.2538], ["Y", "8g", 0, 0.5, 0.1022], ["Zn", "2a", 0, 0, 0], ["Al", "2b", 0, 0, 0.5]], "relaxed_in": "r²SCAN", "before_relaxation": {"source": "a calculated one from the Alexandria database", "space_group": "I4/mmm", "cell": {"a": 5.068, "c": 17.588}, "sites": [["Y", "4e", 0, 0, 0.2514], ["Y", "8g", 0, 0.5, 0.1034], ["Zn", "2a", 0, 0, 0], ["Al", "2b", 0, 0, 0.5]]}}, "values": {"formation_energy_eV_per_atom": -0.185, "energy_above_hull_meV_per_atom": 43, "cohesive_energy_eV_per_atom": 3.91, "band_gap_eV": 0.0, "states_at_fermi_level_per_eV_per_atom": 0.7, "unenhanced_sommerfeld_coefficient_mJ_per_K2_per_mol_of_atoms": 1.64, "density_g_per_cm3": 4.54, "volume_Å3_per_atom": 28.59, "magnetic_order": "antiferromagnetic", "kind_of_order_is_decided_in_this_method": true, "net_moment_μB_per_formula_unit": 0.0, "dimensions_of_bonding": 3, "is_polar": false, "nearest_neighbours_Å": {"Y–Al": 3.12, "Y–Zn": 3.12, "Y–Y": 3.57}, "neighbours": {"Y1": "12 Y (4 at 3.59, 4 at 3.62 and 4 at 3.68 Å) [cuboctahedron]", "Y2": "2 Zn at 3.12 Å, 2 Al at 3.12 Å and 9 Y at 3.57 to 3.68 Å", "Zn": "8 Y at 3.12 Å [cube]", "Al": "8 Y at 3.12 Å [cube]"}, "shortest_distances_of_other_pairs_Å": {"Zn–Al": 3.62}, "lowest_mixture_of_other_formulas": [{"formula": "Y2Al", "space_group": "Pnma", "share_of_atoms": 0.375, "formation_energy_eV_per_atom": -0.336, "structure_is_from": "the Materials Project"}, {"formula": "Y2Zn", "space_group": "Pnma", "share_of_atoms": 0.375, "formation_energy_eV_per_atom": -0.273, "structure_is_from": "OQMD"}, {"formula": "Y", "share_of_atoms": 0.25}], "energy_above_that_mixture_meV_per_atom": 43}, "notes_on_the_results": {"notes": ["The relaxed crystal is itself among the listed phases, one from Alexandria.", "In its magnetic order, a distortion strains the crystal by up to 0.3%, which is averaged out in the structure that is given."]}, "run_times": {"relaxation_and_ground_state": ["The learned potential PET-MAD, first guess at the structure, which DFT may not use (8 atoms): 15 s on 4 vCPUs (AMD EPYC).", "r²SCAN single point, 7 runs (8 atoms): from 7 s (243 k-points, light settings) to 39 s (392 k-points, spin-polarised) on 4 vCPUs (AMD EPYC), summing to 2.8 min.", "r²SCAN single point, 11 runs (spin-polarised): from 14 s (16 atoms, 128 k-points, light settings) to 1.8 min (32 atoms, 108 k-points, light settings) on 16 vCPUs (AMD EPYC), summing to 9.6 min.", "r²SCAN relaxation, 3 runs (spin-polarised, 5 steps): from 17 s (8 atoms, 200 k-points) to 1.9 min (16 atoms, 96 k-points) on 16 vCPUs (AMD EPYC), summing to 2.8 min.", "r²SCAN single point (8 atoms, 243 k-points, spin-polarised, light settings): 79 s on 4 vCPUs (AMD EPYC).", "r²SCAN single point with band energies (16 atoms, 288 k-points, bands at 110 k-points, spin-polarised): 64 s on 16 vCPUs (AMD EPYC).", "Together these used 3.9 vCPU-hours."]}}